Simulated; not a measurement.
{"formula": "BaMnB2O5", "space_group": "P2_1/c", "property": "altermagnetism and spin splitting", "method": {"name": "r²SCAN+U (U = 1.7 eV on Mn)", "program": "dft", "known_error": "Its classing of a given order agreed with a second analysis for all 137 antiferromagnets in our tests, and r²SCAN overstated the largest splitting by 40% in the one metal that we set against photoemission (Yang et al., arXiv:2405.12575)."}, "notes": ["A mean splitting is over a k-mesh with points where symmetry allows no splitting, which in our tests made it typically 5% too low, and can hide most of a small one.", "The search can miss an order that alternates from cell to cell, which would be no altermagnet. In our tests on 166 altermagnets that such a search had put below all other sorts of order, a missed one cut that lead by over 25% in a quarter of them, and lay below the altermagnet in two.", "The remaining notes are on the crystal's structure and ground state.", "In our tests on oxides of divalent Mn or Ni, the gap in r²SCAN with a U was mostly too narrow, by up to 1.8 eV.", "r²SCAN+U can choose the wrong magnetic order, or give one to a crystal that really has none."], "caution": "Some of these results are doubtful; see the notes after them.", "structure": {"cell": {"a": 8.294, "b": 8.668, "c": 6.524, "beta": 92.74}, "sites": [["Ba", "4e", 0.1493, 0.0804, 0.224], ["Mn", "4e", 0.4681, 0.6882, 0.4702], ["B", "4e", 0.1792, 0.7171, 0.146], ["B", "4e", 0.2955, 0.0509, 0.6985], ["O", "4e", 0.0455, 0.7019, 0.594], ["O", "4e", 0.1737, 0.5538, 0.1233], ["O", "4e", 0.3232, 0.7183, 0.7188], ["O", "4e", 0.3305, 0.1693, 0.5724], ["O", "4e", 0.3608, 0.0299, 0.8906]], "relaxed_in": "r²SCAN+U (U = 1.7 eV on Mn)", "starting_structure": "a calculated one from the Materials Cloud three-dimensional crystals database, as copied in the data set Massive Atomic Diversity"}, "values": {"is_altermagnet": true, "largest_spin_moment_within_a_sphere_μB": 4.13, "wave_type": "d", "mean_splitting_in_the_top_1_eV_of_filled_states_eV": 0.008, "mean_splitting_in_the_bottom_1_eV_of_empty_states_eV": 0.028, "largest_splitting_in_those_filled_states_eV": 0.031, "is_clearly_below_other_sorts_of_order": false, "best_other_order_less_best_altermagnet_meV_per_magnetic_atom": 0.0}, "ground_state": {"method": "r²SCAN+U", "program": "dft", "energy_above_hull_meV_per_atom": 0, "magnetic_order": "antiferromagnetic"}, "notes_on_the_results": {"notes": ["In the calculated order, spins are parallel out to 3.33 Å, and opposed in all of the Mn–Mn pairs at 3.43 Å. The real crystal's pattern can be another.", "It is an altermagnet, of d-wave type. No translation or inversion takes one spin's atoms to the other's, but a twofold screw rotation does. So the two spins' bands are split, with a sign that changes across two surfaces through Γ. Of the orders that were searched, the best that isn't an altermagnet lies within 0.5 meV per Mn of it, which is too close to rank. That compares the best order of each sort on the structure and k-points of the search's rougher runs, and so leaves out what each gains by relaxing. Some planes of its magnetic atoms lie 7.8 Å apart, and with the spins reversed in every other period across those it would be no altermagnet. With no atom moved, that order lies within 0.5 meV per Mn of it, which is too close to rank. The energy that is given for the best other order counts that one too.", "The splittings leave out spin–orbit coupling, and are between each band and the same band of the other spin at its k-point. The largest splitting found in the top 1 eV of the filled states is 0.031 eV, between −0.49 and −0.46 eV from the valence top, at a point near k = (0, 0.25, 0.2). Bands are paired in order of energy, which understates a splitting where they cross. Here k is in the reciprocal axes of the conventional cell."]}, "run_times": {"this_property": ["r²SCAN+U single point, 2 runs (spin-polarised): 14 s (36 atoms, 24 k-points) and 20 s (72 atoms, 12 k-points) on 16 vCPUs (AMD EPYC)."]}}